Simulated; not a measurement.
{"formula": "WNi9Sb2", "space_group": "P4/mmm", "property": "Bader charges", "method": {"name": "r²SCAN, with Bader's analysis of the density", "program": "our DFT code", "known_error": "In our tests on over 100 crystals, our DFT code's and VASP's mean charges of an element differed by 0.01 e in the median, and by about 0.3 e at most, in perchlorates, where our DFT code's match a calculation with all the electrons."}, "notes": ["Sites are numbered by element in the order of the structure's list, and are given only where an element's atoms differ by 0.05 e or more.", "A Bader charge is not an oxidation state: in a salt it's usually smaller, and in an alloy it also counts how the atoms share the space.", "Our own script averages the atoms' charges, and gives any maximum of the density on a bond between two like atoms of a non-metal or metalloid to those atoms.", "Electrons between the atoms, as in an electride, count as an atom's unless the density has a maximum there.", "The values leave out spin–orbit coupling."], "caution": "The crystal's structure or ground state is in some doubt; see the notes after the results.", "structure": {"cell": {"a": 3.654, "c": 11.079}, "sites": [["W", "1a", 0, 0, 0], ["Ni", "1c", 0.5, 0.5, 0], ["Ni", "2e", 0, 0.5, 0.5], ["Ni", "2h", 0.5, 0.5, 0.3272], ["Ni", "4i", 0, 0.5, 0.1554], ["Sb", "2g", 0, 0, 0.3324]], "relaxed_in": "r²SCAN", "starting_structure": "a calculated one from the Alexandria database"}, "values": {"mean_charges_e": {"W": 0.83, "Ni": -0.14, "Sb": 0.22}, "charges_of_unlike_sites_e": {"Ni1": -0.21, "Ni2": -0.08, "Ni3": -0.12, "Ni4": -0.17}, "mean_basin_volumes_Å3": {"W": 13.5, "Ni": 11.2, "Sb": 16.6}}, "ground_state": {"method": "r²SCAN", "program": "our DFT code", "energy_above_hull_meV_per_atom": 68, "magnetic_order": "ferromagnetic", "kind_of_order_is_decided_in_this_method": false}, "notes_on_the_results": {"notes": ["The remaining notes are on the crystal's structure and ground state.", "The magnetic order is undecided, since the lowest states are too close to rank with confidence. DFT often gives a metal weak moments that the real one lacks, so this one's may not be real."]}, "run_times": {"this_property": ["Our DFT code, r²SCAN single point with Bader charges (12 atoms, 784 k-points, spin-polarised): 78 s on 16 vCPUs (AMD EPYC)."]}}